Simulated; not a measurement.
{"material": "amorphous Hf₀.₆Zr₀.₄O₂ on GaAs", "family": "amorphous insulators on silicon, germanium and other cubic channels", "design": {"channel": "GaAs", "host": "Hf", "guest": "Zr", "share": 0.4, "nitrogen": 0}, "what": "one periodic stack of amorphous Hf₀.₆Zr₀.₄O₂ and GaAs(001), with two interfaces", "formula": "Ga48Hf25Zr17As40O96", "method": "A stack is periodic, with two abrupt interfaces on GaAs(001), and has no native oxide, interlayer, hydrogen or fixed charge. Both of the channel's faces end in Ga. The insulator has just enough extra anions to take the electrons of the faces' cut bonds. The insulator was melted and quenched between the faces by the learned potential PET-MAD, with every mass set to 25 u, under restraints that keep the channel whole, its back bonds free of anions, the anions apart and the film unpolarised. Then r²SCAN relaxed it for up to about eight steps at one k-point, with the channel's inner planes held, and lined up the two sides by the potentials at their atoms. The insulator's edges are medians over 6 cells of the glass alone, which PET-MAD quenched and r²SCAN relaxed. They are from PBE0 with 1/ε∞ of exact exchange, in one snapshot of PET-MAD's zero-point and 300 K vibrations. The channel's edges are HSE06's at r²SCAN's lattice, with the valence edge raised as spin–orbit coupling raises r²SCAN's. The code is our DFT code, but for the channel's lattice and spin–orbit shift and the glass's ε∞, which are VASP's.", "check_against_measurements": {"summary": "This method failed its check, against internal photoemission from one group on 12 channels and photoemission from seven groups on silicon. Between channels, a change in the insulator's conduction edge over the channel's valence edge was 0.68 eV off (root mean square), where 0.5 was allowed and predicting no change gives 0.70. A change of insulator was 0.69 eV off for electrons, against 0.64, and 0.87 for holes, against 0.92. Without silica, both were about twice as far off as predicting no change. Against internal photoemission, the conduction edges of insulators other than silica lay 0.5 eV too low on silicon, on average, and 0.5 eV too high on germanium. Barriers for holes were 0.7 eV too high on average, and Al₂O₃'s and HfO₂'s on silicon 0.9 to 2.3 eV too high. Nine of the alloy channels weren't compared, SiGe among them. The channel's gap, which the barrier for electrons subtracts, is unchecked, as are the density, the permittivity and the bonds.", "properties": {}}, "caveats": ["The potential feels no long-range field, and it sets where the ions near the interface end up, and so the interface's dipole. Melting eight pairs again in r²SCAN moved their mean barriers by up to 0.7 eV, and the standard errors leave that out.", "A stack has a gap if r²SCAN gives it over 0.3 eV at its one k-point. The others are averaged in, and the mean is unsound if they are the majority.", "By our own rule, a cell is partly crystallised if its cations' strongest Bragg peak is over half a perfect crystal's. Glassy ones have 0.15 to 0.4 of it, and some lie between.", "The hybrid's gaps of these glasses can miss those of real films by about 2 eV either way. Silica's is 9.9 eV against a measured 8.9 (Afanas'ev and Stesmans, 2000)."], "this_stack": {"electron_barrier_ev": 1.645, "hole_barrier_ev": 2.921, "r2scan_gap_at_one_k_point_ev": 1.799}, "mean_of_all_stacks": {"electron_barrier_ev": 1.793, "hole_barrier_ev": 2.772, "percent_with_a_gap": 100.0}, "partly_crystallised": false, "strongest_bragg_peak_of_the_cations": 0.318, "mean_atom_of_the_channel_faces": {"bonds_to_insulator_anions": 2.062, "bonds_to_insulator_cations": 0.062, "bonds_along_the_face": 0.0, "share_with_under_four_bonds": 0.0}, "largest_force_left_ev_angstrom": 0.222, "quench_ps": 13.8, "structure_from_learned_potential": {"lattice_angstrom": [[11.336, 0.0, 0.0], [0.0, 11.336, 0.0], [0.0, 0.0, 30.975]], "sites_fractional": [["Ga", 0.0507, 0.0533, 0.4657], ["Ga", 0.2591, 0.2674, 0.4507], ["Ga", 0.9744, 0.4777, 0.4628], ["Ga", 0.273, 0.7701, 0.4496], ["Ga", 0.5028, 0.9882, 0.453], ["Ga", 0.7527, 0.271, 0.4471], ["Ga", 0.4717, 0.5011, 0.4654], ["Ga", 0.7242, 0.7124, 0.4636], ["As", 0.1152, 0.3803, 0.4114], ["As", 0.3843, 0.129, 0.4108], ["As", 0.1224, 0.8899, 0.4159], ["As", 0.3736, 0.6203, 0.4098], ["As", 0.6104, 0.3905, 0.411], ["As", 0.8855, 0.1276, 0.4148], ["As", 0.6422, 0.8699, 0.4138], ["As", 0.8732, 0.6221, 0.4162], ["Ga", 0.9992, 0.2507, 0.3654], ["Ga", 0.2527, 0.0031, 0.3666], ["Ga", 0.9987, 0.7532, 0.3692], ["Ga", 0.2458, 0.4996, 0.3657], ["Ga", 0.5046, 0.2542, 0.3651], ["Ga", 0.7583, 0.0016, 0.3675], ["Ga", 0.5047, 0.7514, 0.3672], ["Ga", 0.7486, 0.503, 0.3667], ["As", 0.125, 0.125, 0.3202], ["As", 0.375, 0.375, 0.3202], ["As", 0.125, 0.625, 0.3202], ["As", 0.375, 0.875, 0.3202], ["As", 0.625, 0.125, 0.3202], ["As", 0.875, 0.375, 0.3202], ["As", 0.625, 0.625, 0.3202], ["As", 0.875, 0.875, 0.3202], ["Ga", 0.0, 0.0, 0.2745], ["Ga", 0.25, 0.25, 0.2745], ["Ga", 0.0, 0.5, 0.2745], ["Ga", 0.25, 0.75, 0.2745], ["Ga", 0.5, 0.0, 0.2745], ["Ga", 0.75, 0.25, 0.2745], ["Ga", 0.5, 0.5, 0.2745], ["Ga", 0.75, 0.75, 0.2745], ["As", 0.125, 0.375, 0.2287], ["As", 0.375, 0.125, 0.2287], ["As", 0.125, 0.875, 0.2287], ["As", 0.375, 0.625, 0.2287], ["As", 0.625, 0.375, 0.2287], ["As", 0.875, 0.125, 0.2287], ["As", 0.625, 0.875, 0.2287], ["As", 0.875, 0.625, 0.2287], ["Ga", 0.0, 0.25, 0.183], ["Ga", 0.25, 0.0, 0.183], ["Ga", 0.0, 0.75, 0.183], ["Ga", 0.25, 0.5, 0.183], ["Ga", 0.5, 0.25, 0.183], ["Ga", 0.75, 0.0, 0.183], ["Ga", 0.5, 0.75, 0.183], ["Ga", 0.75, 0.5, 0.183], ["As", 0.125, 0.125, 0.1372], ["As", 0.375, 0.375, 0.1372], ["As", 0.125, 0.625, 0.1372], ["As", 0.375, 0.875, 0.1372], ["As", 0.625, 0.125, 0.1372], ["As", 0.875, 0.375, 0.1372], ["As", 0.625, 0.625, 0.1372], ["As", 0.875, 0.875, 0.1372], ["Ga", 0.9957, 0.9985, 0.088], ["Ga", 0.2537, 0.2506, 0.0927], ["Ga", 0.9993, 0.4972, 0.092], ["Ga", 0.2488, 0.7513, 0.0912], ["Ga", 0.5043, 0.9967, 0.0905], ["Ga", 0.752, 0.2512, 0.0892], ["Ga", 0.4965, 0.5008, 0.0912], ["Ga", 0.7456, 0.7586, 0.0903], ["As", 0.1294, 0.3734, 0.0483], ["As", 0.3891, 0.1357, 0.0466], ["As", 0.1274, 0.8723, 0.0412], ["As", 0.3654, 0.6201, 0.0463], ["As", 0.6314, 0.3893, 0.0435], ["As", 0.8683, 0.1239, 0.0402], ["As", 0.6289, 0.8854, 0.0396], ["As", 0.8699, 0.625, 0.048], ["Ga", 0.0107, 0.2477, 0.0023], ["Ga", 0.2435, 0.0339, 0.0055], ["Ga", 0.0131, 0.7168, 0.0011], ["Ga", 0.2242, 0.5114, 0.9987], ["Ga", 0.5296, 0.2502, 0.9993], ["Ga", 0.7309, 0.0348, 0.9844], ["Ga", 0.4985, 0.7412, 0.0052], ["Ga", 0.7271, 0.5386, 0.9959], ["O", 0.4579, 0.2957, 0.9488], ["Hf", 0.5669, 0.1648, 0.5437], ["O", 0.9302, 0.77, 0.6308], ["O", 0.7547, 0.7357, 0.5219], ["O", 0.6445, 0.6213, 0.7565], ["O", 0.5167, 0.3698, 0.6973], ["Hf", 0.8828, 0.3398, 0.6849], ["Zr", 0.9039, 0.9013, 0.7719], ["O", 0.2069, 0.7675, 0.6004], ["O", 0.6049, 0.6406, 0.9741], ["O", 0.7537, 0.6464, 0.6794], ["O", 0.0494, 0.6277, 0.7081], ["O", 0.5953, 0.3483, 0.5621], ["O", 0.4582, 0.5176, 0.5265], ["Hf", 0.3024, 0.1504, 0.8306], ["O", 0.6809, 0.5701, 0.8456], ["Hf", 0.6432, 0.5112, 0.7003], ["O", 0.3132, 0.8213, 0.865], ["O", 0.8462, 0.3605, 0.8636], ["O", 0.0615, 0.4141, 0.8839], ["O", 0.2917, 0.4725, 0.9486], ["Hf", 0.3626, 0.6707, 0.8361], ["Zr", 0.3464, 0.3889, 0.551], ["O", 0.5659, 0.3461, 0.8784], ["O", 0.7945, 0.9567, 0.9352], ["O", 0.3423, 0.6277, 0.7659], ["O", 0.7645, 0.7595, 0.8776], ["O", 0.7218, 0.912, 0.8166], ["O", 0.8485, 0.9661, 0.6068], ["O", 0.6863, 0.2794, 0.7901], ["O", 0.9977, 0.7779, 0.546], ["O", 0.1154, 0.1266, 0.9842], ["O", 0.405, 0.798, 0.963], ["O", 0.9731, 0.8774, 0.8359], ["Hf", 0.1549, 0.889, 0.8318], ["O", 0.1327, 0.028, 0.5979], ["Hf", 0.4904, 0.7275, 0.7399], ["O", 0.2623, 0.3847, 0.7216], ["O", 0.1664, 0.0551, 0.863], ["O", 0.6409, 0.1652, 0.9672], ["Zr", 0.8577, 0.6743, 0.5727], ["O", 0.1576, 0.8656, 0.6791], ["Hf", 0.3794, 0.8743, 0.531], ["O", 0.7591, 0.5241, 0.5583], ["Zr", 0.6311, 0.6425, 0.908], ["O", 0.4191, 0.0579, 0.8667], ["O", 0.6114, 0.8328, 0.7109], ["O", 0.7116, 0.733, 0.6026], ["Hf", 0.7394, 0.1144, 0.8006], ["O", 0.8748, 0.8196, 0.7123], ["O", 0.2827, 0.0111, 0.9466], ["O", 0.6503, 0.9644, 0.6482], ["O", 0.4049, 0.8603, 0.4662], ["O", 0.7515, 0.1715, 0.5643], ["Zr", 0.9914, 0.9442, 0.5702], ["O", 0.3826, 0.3559, 0.6135], ["O", 0.3917, 0.2073, 0.5386], ["Hf", 0.5033, 0.963, 0.687], ["Hf", 0.9853, 0.2508, 0.8602], ["Hf", 0.4067, 0.2462, 0.726], ["O", 0.6011, 0.6145, 0.4811], ["O", 0.2285, 0.1556, 0.7349], ["Hf", 0.5499, 0.3535, 0.6258], ["O", 0.4152, 0.8284, 0.6467], ["O", 0.2608, 0.7289, 0.5082], ["Zr", 0.5951, 0.6228, 0.55], ["Zr", 0.1157, 0.5337, 0.8384], ["O", 0.9216, 0.7174, 0.9521], ["Hf", 0.2663, 0.931, 0.6289], ["Hf", 0.7619, 0.8201, 0.657], ["Zr", 0.0716, 0.4091, 0.5939], ["O", 0.2511, 0.6149, 0.6659], ["O", 0.0295, 0.3875, 0.6554], ["O", 0.5716, 0.1735, 0.615], ["Hf", 0.4026, 0.6597, 0.6293], ["O", 0.4576, 0.7389, 0.5672], ["Zr", 0.5205, 0.173, 0.903], ["O", 0.9715, 0.2763, 0.7353], ["Hf", 0.2349, 0.9727, 0.7324], ["Zr", 0.9599, 0.5044, 0.932], ["Zr", 0.6817, 0.9393, 0.8867], ["Zr", 0.6928, 0.3898, 0.839], ["Hf", 0.1391, 0.655, 0.5451], ["O", 0.0269, 0.5914, 0.5995], ["O", 0.8553, 0.7155, 0.7862], ["O", 0.0392, 0.5436, 0.5115], ["O", 0.8941, 0.1391, 0.8236], ["Zr", 0.4031, 0.9032, 0.9143], ["O", 0.4903, 0.6178, 0.6881], ["O", 0.7729, 0.5296, 0.9366], ["O", 0.2276, 0.9591, 0.5176], ["O", 0.088, 0.5833, 0.9756], ["O", 0.1661, 0.1643, 0.4844], ["O", 0.3637, 0.9983, 0.5803], ["O", 0.1764, 0.7021, 0.8221], ["Hf", 0.7741, 0.347, 0.5416], ["O", 0.852, 0.3737, 0.4822], ["O", 0.9234, 0.3472, 0.5737], ["O", 0.1344, 0.254, 0.8181], ["O", 0.1064, 0.4785, 0.7757], ["O", 0.2325, 0.5207, 0.5721], ["O", 0.2857, 0.5094, 0.8522], ["O", 0.9812, 0.035, 0.5187], ["O", 0.2764, 0.9881, 0.7963], ["O", 0.1819, 0.2909, 0.5641], ["O", 0.0853, 0.9142, 0.7652], ["O", 0.4707, 0.5846, 0.8861], ["Zr", 0.8756, 0.6399, 0.7278], ["O", 0.5207, 0.0061, 0.5138], ["O", 0.5096, 0.743, 0.8062], ["Hf", 0.7427, 0.1027, 0.6231], ["O", 0.6611, 0.2337, 0.4949], ["O", 0.8131, 0.0339, 0.7508], ["Hf", 0.6909, 0.7257, 0.8128], ["O", 0.3293, 0.0338, 0.6753], ["O", 0.5587, 0.8019, 0.8904], ["O", 0.6612, 0.1111, 0.8628], ["O", 0.9555, 0.3627, 0.9658], ["O", 0.8135, 0.4695, 0.7275], ["O", 0.5322, 0.5459, 0.6102], ["Hf", 0.39, 0.42, 0.903], ["Hf", 0.0909, 0.7143, 0.6509], ["Hf", 0.9388, 0.7814, 0.8936], ["O", 0.3427, 0.2643, 0.8785], ["O", 0.5508, 0.0002, 0.9275], ["O", 0.0868, 0.8722, 0.9079], ["O", 0.3432, 0.3809, 0.4801], ["O", 0.7164, 0.4018, 0.6549], ["O", 0.5161, 0.1118, 0.72], ["Hf", 0.1282, 0.2949, 0.7558], ["O", 0.8358, 0.1854, 0.6644], ["O", 0.9858, 0.1562, 0.9114], ["Zr", 0.2215, 0.5533, 0.7275], ["Zr", 0.2345, 0.1159, 0.5471], ["Zr", 0.1105, 0.0401, 0.9238], ["O", 0.3973, 0.2481, 0.7875], ["O", 0.3873, 0.8734, 0.7321], ["O", 0.9903, 0.624, 0.8748]]}, "structure_after_r2scan": {"lattice_angstrom": [[11.336, 0.0, 0.0], [0.0, 11.336, 0.0], [0.0, 0.0, 30.975]], "sites_fractional": [["Ga", 0.0505, 0.0487, 0.4643], ["Ga", 0.2585, 0.2619, 0.4506], ["Ga", 0.9695, 0.4777, 0.4635], ["Ga", 0.2762, 0.7692, 0.4495], ["Ga", 0.5054, 0.9823, 0.4519], ["Ga", 0.7549, 0.2658, 0.447], ["Ga", 0.4779, 0.5027, 0.4673], ["Ga", 0.7281, 0.7117, 0.4629], ["As", 0.1152, 0.3803, 0.4129], ["As", 0.3845, 0.1246, 0.4112], ["As", 0.1233, 0.8854, 0.4159], ["As", 0.376, 0.6173, 0.4103], ["As", 0.6118, 0.3878, 0.4125], ["As", 0.8871, 0.1249, 0.4143], ["As", 0.6457, 0.8677, 0.4128], ["As", 0.8708, 0.6175, 0.4145], ["Ga", 0.0001, 0.2517, 0.3657], ["Ga", 0.2517, 0.0009, 0.3666], ["Ga", 0.9981, 0.7509, 0.369], ["Ga", 0.2459, 0.4984, 0.3661], ["Ga", 0.503, 0.2529, 0.3657], ["Ga", 0.7586, 0.0015, 0.3669], ["Ga", 0.5047, 0.7504, 0.3673], ["Ga", 0.7472, 0.5001, 0.3661], ["As", 0.125, 0.125, 0.3202], ["As", 0.375, 0.375, 0.3202], ["As", 0.125, 0.625, 0.3202], ["As", 0.375, 0.875, 0.3202], ["As", 0.625, 0.125, 0.3202], ["As", 0.875, 0.375, 0.3202], ["As", 0.625, 0.625, 0.3202], ["As", 0.875, 0.875, 0.3202], ["Ga", 0.0, 0.0, 0.2745], ["Ga", 0.25, 0.25, 0.2745], ["Ga", 0.0, 0.5, 0.2745], ["Ga", 0.25, 0.75, 0.2745], ["Ga", 0.5, 0.0, 0.2745], ["Ga", 0.75, 0.25, 0.2745], ["Ga", 0.5, 0.5, 0.2745], ["Ga", 0.75, 0.75, 0.2745], ["As", 0.125, 0.375, 0.2287], ["As", 0.375, 0.125, 0.2287], ["As", 0.125, 0.875, 0.2287], ["As", 0.375, 0.625, 0.2287], ["As", 0.625, 0.375, 0.2287], ["As", 0.875, 0.125, 0.2287], ["As", 0.625, 0.875, 0.2287], ["As", 0.875, 0.625, 0.2287], ["Ga", 0.0, 0.25, 0.183], ["Ga", 0.25, 0.0, 0.183], ["Ga", 0.0, 0.75, 0.183], ["Ga", 0.25, 0.5, 0.183], ["Ga", 0.5, 0.25, 0.183], ["Ga", 0.75, 0.0, 0.183], ["Ga", 0.5, 0.75, 0.183], ["Ga", 0.75, 0.5, 0.183], ["As", 0.125, 0.125, 0.1372], ["As", 0.375, 0.375, 0.1372], ["As", 0.125, 0.625, 0.1372], ["As", 0.375, 0.875, 0.1372], ["As", 0.625, 0.125, 0.1372], ["As", 0.875, 0.375, 0.1372], ["As", 0.625, 0.625, 0.1372], ["As", 0.875, 0.875, 0.1372], ["Ga", 0.995, 0.9991, 0.0883], ["Ga", 0.2538, 0.2504, 0.0929], ["Ga", 0.9982, 0.4981, 0.0928], ["Ga", 0.2481, 0.7519, 0.0916], ["Ga", 0.5044, 0.9966, 0.0905], ["Ga", 0.7518, 0.2491, 0.0888], ["Ga", 0.4967, 0.4995, 0.0913], ["Ga", 0.7466, 0.7563, 0.0905], ["As", 0.1278, 0.3746, 0.05], ["As", 0.3874, 0.1336, 0.0466], ["As", 0.1238, 0.8709, 0.0422], ["As", 0.3641, 0.6183, 0.0473], ["As", 0.6294, 0.3852, 0.043], ["As", 0.8672, 0.1211, 0.039], ["As", 0.6273, 0.8798, 0.0394], ["As", 0.8678, 0.6218, 0.0481], ["Ga", 0.0093, 0.2523, 0.0035], ["Ga", 0.2382, 0.031, 0.0075], ["Ga", 0.0106, 0.7172, 0.001], ["Ga", 0.2216, 0.5116, 0.0004], ["Ga", 0.5276, 0.2434, 0.9992], ["Ga", 0.7297, 0.0182, 0.9841], ["Ga", 0.4955, 0.7364, 0.0047], ["Ga", 0.7244, 0.5358, 0.996], ["O", 0.4602, 0.284, 0.9467], ["Hf", 0.5733, 0.1499, 0.5439], ["O", 0.9422, 0.7609, 0.6254], ["O", 0.8076, 0.7371, 0.514], ["O", 0.6397, 0.6045, 0.7562], ["O", 0.5122, 0.3591, 0.6972], ["Hf", 0.8766, 0.3296, 0.6846], ["Zr", 0.8981, 0.8888, 0.7725], ["O", 0.2315, 0.7382, 0.6023], ["O", 0.6019, 0.6359, 0.9738], ["O", 0.7469, 0.6433, 0.6768], ["O", 0.0455, 0.6173, 0.7068], ["O", 0.5993, 0.3328, 0.5645], ["O", 0.4659, 0.5013, 0.5284], ["Hf", 0.2871, 0.1468, 0.8357], ["O", 0.6761, 0.555, 0.8448], ["Hf", 0.6372, 0.5073, 0.6967], ["O", 0.304, 0.8105, 0.8661], ["O", 0.8066, 0.328, 0.8593], ["O", 0.0195, 0.4177, 0.8773], ["O", 0.2926, 0.4605, 0.9524], ["Hf", 0.3573, 0.6574, 0.8394], ["Zr", 0.351, 0.3692, 0.5495], ["O", 0.5368, 0.3216, 0.8703], ["O", 0.7893, 0.935, 0.9331], ["O", 0.3438, 0.602, 0.7711], ["O", 0.7586, 0.7434, 0.878], ["O", 0.7212, 0.8942, 0.8169], ["O", 0.8445, 0.9539, 0.6081], ["O", 0.6697, 0.2573, 0.7848], ["O", 0.0277, 0.7735, 0.548], ["O", 0.1173, 0.1341, 0.9858], ["O", 0.3972, 0.7948, 0.9642], ["O", 0.9794, 0.8667, 0.8395], ["Hf", 0.1556, 0.8792, 0.8262], ["O", 0.1384, 0.0043, 0.5948], ["Hf", 0.4777, 0.7143, 0.7446], ["O", 0.2564, 0.3783, 0.7229], ["O", 0.1697, 0.0255, 0.8658], ["O", 0.6407, 0.1525, 0.9674], ["Zr", 0.8771, 0.6565, 0.5633], ["O", 0.1539, 0.8542, 0.6754], ["Hf", 0.3936, 0.8606, 0.5295], ["O", 0.7638, 0.5119, 0.5536], ["Zr", 0.6242, 0.6272, 0.9074], ["O", 0.4121, 0.0684, 0.8726], ["O", 0.5936, 0.8385, 0.7306], ["O", 0.7258, 0.7156, 0.5952], ["Hf", 0.7309, 0.0975, 0.7994], ["O", 0.8722, 0.81, 0.71], ["O", 0.2774, 0.0051, 0.9493], ["O", 0.6543, 0.9405, 0.6547], ["O", 0.4153, 0.8492, 0.4641], ["O", 0.7525, 0.1568, 0.5678], ["Zr", 0.9895, 0.9334, 0.5701], ["O", 0.3839, 0.3472, 0.6132], ["O", 0.3971, 0.1904, 0.5377], ["Hf", 0.5037, 0.9463, 0.6929], ["Hf", 0.9638, 0.2461, 0.8571], ["Hf", 0.3969, 0.2394, 0.7285], ["O", 0.6042, 0.6249, 0.4868], ["O", 0.2221, 0.1508, 0.7298], ["Hf", 0.5479, 0.3321, 0.628], ["O", 0.4243, 0.8181, 0.6489], ["O", 0.2737, 0.7157, 0.5076], ["Zr", 0.5981, 0.6038, 0.5556], ["Zr", 0.0996, 0.5403, 0.8392], ["O", 0.9071, 0.699, 0.9543], ["Hf", 0.274, 0.9137, 0.6282], ["Hf", 0.78, 0.8062, 0.6487], ["Zr", 0.0776, 0.391, 0.5938], ["O", 0.2537, 0.6025, 0.6697], ["O", 0.0235, 0.3714, 0.6546], ["O", 0.567, 0.1534, 0.6166], ["Hf", 0.4028, 0.6516, 0.6315], ["O", 0.4659, 0.7266, 0.5695], ["Zr", 0.539, 0.1587, 0.9062], ["O", 0.9639, 0.2703, 0.7359], ["Hf", 0.2269, 0.9659, 0.7296], ["Zr", 0.9542, 0.5124, 0.9336], ["Zr", 0.6723, 0.9161, 0.8854], ["Zr", 0.6649, 0.3744, 0.8322], ["Hf", 0.1529, 0.6426, 0.5446], ["O", 0.0397, 0.5767, 0.5998], ["O", 0.8552, 0.7026, 0.7849], ["O", 0.0224, 0.5525, 0.5134], ["O", 0.8862, 0.1196, 0.8217], ["Zr", 0.3922, 0.8989, 0.9158], ["O", 0.4874, 0.6147, 0.6903], ["O", 0.7667, 0.5175, 0.9368], ["O", 0.2465, 0.9478, 0.5121], ["O", 0.091, 0.5883, 0.9762], ["O", 0.1669, 0.1563, 0.4838], ["O", 0.3684, 0.9802, 0.579], ["O", 0.1755, 0.6975, 0.8157], ["Hf", 0.7774, 0.3326, 0.5417], ["O", 0.853, 0.3666, 0.482], ["O", 0.9309, 0.3342, 0.5706], ["O", 0.1148, 0.2293, 0.8164], ["O", 0.0994, 0.4669, 0.7774], ["O", 0.2297, 0.4952, 0.567], ["O", 0.2626, 0.5107, 0.8583], ["O", 0.9892, 0.0245, 0.5185], ["O", 0.2681, 0.9905, 0.7933], ["O", 0.1862, 0.2683, 0.5655], ["O", 0.0775, 0.9045, 0.763], ["O", 0.4649, 0.5627, 0.8855], ["Zr", 0.8718, 0.6324, 0.7254], ["O", 0.5308, 0.9924, 0.5133], ["O", 0.5063, 0.7255, 0.81], ["Hf", 0.7358, 0.0855, 0.6264], ["O", 0.6687, 0.2214, 0.496], ["O", 0.8045, 0.0157, 0.7498], ["Hf", 0.6886, 0.707, 0.8111], ["O", 0.3291, 0.0169, 0.6748], ["O", 0.5469, 0.785, 0.8922], ["O", 0.6595, 0.0896, 0.8622], ["O", 0.9594, 0.3691, 0.9668], ["O", 0.8085, 0.4636, 0.7246], ["O", 0.5369, 0.5344, 0.6153], ["Hf", 0.3723, 0.4018, 0.9036], ["Hf", 0.098, 0.6964, 0.6498], ["Hf", 0.9272, 0.7943, 0.9006], ["O", 0.2801, 0.2695, 0.8805], ["O", 0.549, 0.9833, 0.9282], ["O", 0.0447, 0.8909, 0.9316], ["O", 0.3449, 0.373, 0.4803], ["O", 0.7133, 0.3911, 0.6537], ["O", 0.5013, 0.1006, 0.7232], ["Hf", 0.1211, 0.2845, 0.756], ["O", 0.8272, 0.1732, 0.6663], ["O", 0.9811, 0.1617, 0.9095], ["Zr", 0.2156, 0.5439, 0.7315], ["Zr", 0.2386, 0.0974, 0.5449], ["Zr", 0.1059, 0.0487, 0.9263], ["O", 0.3763, 0.2433, 0.7899], ["O", 0.3638, 0.8499, 0.7324], ["O", 0.0054, 0.6423, 0.8815]]}, "definitions": "The barrier for holes is the channel's valence edge less the insulator's, and that for electrons is the insulator's conduction edge less the channel's. By our own rule, the glass's valence edge passes over one filled level for every 20 anions, which in oxides usually puts it 0.2 to 0.7 eV under the highest, and with nitrogen can put it further. Its conduction edge passes over up to as many empty levels that are spread over fewer than ten atoms.", "run_times": ["r²SCAN and HSE06 on the channel's crystal in our DFT code (8 atoms): 46 s on 16 vCPUs (Intel Xeon).", "melt, quench and vibrations of the glass with PET-MAD, 6 runs (99 atoms): 1,323 to 3,395 s each on 4 vCPUs (AMD EPYC, Intel Xeon).", "r²SCAN relaxation of the glass in our DFT code, 6 runs (99 atoms): 97 to 280 s each on 16 vCPUs (AMD EPYC, Intel Xeon).", "levels of the glass in our DFT code, once with HSE06 and twice with dielectric-dependent PBE0, 6 runs (99 atoms): 339 to 911 s each on 16 vCPUs (AMD EPYC, Intel Xeon).", "melt and quench of the insulator on the channel with PET-MAD, 10 runs (226 atoms): 552 to 1,544 s each on 16 vCPUs (AMD EPYC, Intel Xeon).", "r²SCAN relaxation of the stack in our DFT code, 10 runs (226 atoms): 315 to 813 s each on 16 vCPUs (AMD EPYC, Intel Xeon)."]}